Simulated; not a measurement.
{"formula": "La6Ge2BiTe3", "space_group": "C2/m", "property": "Bader charges", "method": {"name": "r²SCAN+rVV10, with Bader's analysis of the density", "program": "our DFT code", "known_error": "In our tests on over 100 crystals, our DFT code's and VASP's mean charges of an element differed by 0.01 e in the median, and by about 0.3 e at most, in perchlorates, where our DFT code's match a calculation with all the electrons."}, "notes": ["A Bader charge is not an oxidation state: in a salt it's usually smaller, and in an alloy it also counts how the atoms share the space.", "Our own script averages the atoms' charges, and gives any maximum of the density on a bond between two like atoms of a non-metal or metalloid to those atoms.", "Electrons between the atoms, as in an electride, count as an atom's unless the density has a maximum there.", "The values leave out spin–orbit coupling."], "structure": {"cell": {"a": 19.874, "b": 4.529, "c": 9.168, "beta": 103.61}, "sites": [["La", "4i", 0.1684, 0, 0.1055], ["La", "4i", 0.1729, 0, 0.5696], ["La", "4i", 0.4907, 0, 0.7462], ["Ge", "4i", 0.3326, 0, 0.6658], ["Bi", "2a", 0, 0, 0], ["Te", "2c", 0, 0, 0.5], ["Te", "4i", 0.3367, 0, 0.1665]], "relaxed_in": "r²SCAN+rVV10", "starting_structure": "a calculated one from the Alexandria database"}, "values": {"mean_charges_e": {"La": 1.56, "Ge": -1.91, "Bi": -1.56, "Te": -1.34}, "mean_basin_volumes_Å3": {"La": 24.6, "Ge": 38.6, "Bi": 44.3, "Te": 44.0}}, "ground_state": {"method": "r²SCAN+rVV10", "program": "our DFT code", "energy_above_hull_meV_per_atom": 3, "magnetic_order": "none"}, "run_times": {"this_property": ["Our DFT code, r²SCAN+rVV10 single point with Bader charges (12 atoms, 240 k-points): 30 s on 16 vCPUs (AMD EPYC)."]}}